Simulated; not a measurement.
{"series": "Ions by the loss of NMe2 from MO2(NMe2), in the gas", "what_changes": "the central atom, M", "about": "These values are gathered from the members' own records, and the series may have further members that aren't given here. A pair of members is compared in the methods that have both. The methods disagree on it if two put it in opposite orders, each by more than any stated margin, and it's otherwise too close to tell if one is within that margin. Signs are counted likewise. A percentage is null where the mean size is within the margin. Agreement between methods doesn't show that they're right.", "quantities": [{"quantity": "the threshold at 0 K of dissociative attachment, with the electron on what is lost, in eV", "methods_and_checks": ["A threshold is the least energy that an electron has to bring for the parts at rest, with no barrier or resonance calculated, and a negative one means that the step gives out energy. Single points in PySCF, in a triple-zeta basis with diffuse functions (quadruple zeta for CCSD(T)), on ωB97X-D3(BJ) structures, with a shared spin–orbit shift and, unless the value is vertical, zero-point energy. A member may never have been made. Each ion has the lowest form that any start reached. Other isomers weren't searched for, and may lie lower. Thresholds of attachment aren't checked against measurements."], "members": [{"member": "e⁻ + MoO2(NMe2) → MoO2 + NMe2⁻", "ωB97M-V": 3.35, "PBE0-D3(BJ)": 3.39, "r²SCAN-D4": 3.38, "B2GP-PLYP-D3(BJ)": 3.55, "CCSD(T)": 3.52}, {"member": "e⁻ + WO2(NMe2) → WO2 + NMe2⁻", "note": "In ωB97M-V, WO2 is a mixture of spins (⟨S²⟩ is 0.44, against 0.00 for a pure singlet), and no energy is corrected for that.", "ωB97M-V": 3.84, "PBE0-D3(BJ)": 3.9, "r²SCAN-D4": 3.85, "B2GP-PLYP-D3(BJ)": 3.98, "CCSD(T)": 3.78}, {"member": "e⁻ + ReO2(NMe2) → ReO2 + NMe2⁻", "ωB97M-V": 3.98, "PBE0-D3(BJ)": 3.92, "r²SCAN-D4": 3.94, "B2GP-PLYP-D3(BJ)": 4.27, "CCSD(T)": 4.03}], "agreement": {"margin": 0.05, "all methods": {"on_each_member's_sign": {"agree": 3, "disagree": 0}, "on_each_pair's_order": {"agree": 2, "disagree": 0, "too_close_to_tell": 1}}, "PBE0-D3(BJ) against ωB97M-V": {"on_each_member's_sign": {"agree": 3, "disagree": 0}, "on_each_pair's_order": {"agree": 2, "disagree": 0, "too_close_to_tell": 1}, "mean_difference": 0.0133, "mean_absolute_difference_as_percent_of_the_mean_size": 1.4, "mean_absolute_difference_in_changes_between_members_as_percent_of_their_mean_size": 19.0}, "r²SCAN-D4 against ωB97M-V": {"on_each_member's_sign": {"agree": 3, "disagree": 0}, "on_each_pair's_order": {"agree": 3, "disagree": 0}, "mean_difference": 0.0, "mean_absolute_difference_as_percent_of_the_mean_size": 0.7, "mean_absolute_difference_in_changes_between_members_as_percent_of_their_mean_size": 11.1}, "B2GP-PLYP-D3(BJ) against ωB97M-V": {"on_each_member's_sign": {"agree": 3, "disagree": 0}, "on_each_pair's_order": {"agree": 3, "disagree": 0}, "mean_difference": 0.21, "mean_absolute_difference_as_percent_of_the_mean_size": 5.6, "mean_absolute_difference_in_changes_between_members_as_percent_of_their_mean_size": 23.8}, "CCSD(T) against ωB97M-V": {"on_each_member's_sign": {"agree": 3, "disagree": 0}, "on_each_pair's_order": {"agree": 3, "disagree": 0}, "mean_difference": 0.0533, "mean_absolute_difference_as_percent_of_the_mean_size": 2.5, "mean_absolute_difference_in_changes_between_members_as_percent_of_their_mean_size": 36.5}}}, {"quantity": "the threshold at 0 K of dissociative ionisation, in eV", "methods_and_checks": ["A threshold is the least energy that an electron has to bring for the parts at rest, with no barrier or resonance calculated, and a negative one means that the step gives out energy. Single points in PySCF, in a triple-zeta basis with diffuse functions (quadruple zeta for CCSD(T)), on ωB97X-D3(BJ) structures, with a shared spin–orbit shift and, unless the value is vertical, zero-point energy. A member may never have been made. Each ion has the lowest form that any start reached. Other isomers weren't searched for, and may lie lower. The check that follows covers only the members that are marked as within it. On 16 measured thresholds of dissociative ionisation (of halomethanes, three hydrides and three carbonyls), ωB97M-V is off by a mean of 0.25 eV (2.1%), which passes the limit of 3% that was set beforehand, as do its trends."], "members": [{"member": "e⁻ + MoO2(NMe2) → MoO2⁺ + NMe2 + 2 e⁻", "note": "In the reference determinant of B2GP-PLYP-D3(BJ), MoO2⁺ is a mixture of spins (⟨S²⟩ is 0.91, against 0.75 for a pure doublet), which makes B2GP-PLYP-D3(BJ) less sure.", "ωB97M-V": 12.45, "PBE0-D3(BJ)": 12.48, "r²SCAN-D4": 12.42, "B2GP-PLYP-D3(BJ)": 12.62, "CCSD(T)": 12.49}, {"member": "e⁻ + WO2(NMe2) → WO2⁺ + NMe2 + 2 e⁻", "ωB97M-V": 13.13, "PBE0-D3(BJ)": 13.02, "r²SCAN-D4": 12.95, "B2GP-PLYP-D3(BJ)": 13.03, "CCSD(T)": 12.98}, {"member": "e⁻ + ReO2(NMe2) → ReO2⁺ + NMe2 + 2 e⁻", "note": "The singlet of ReO2⁺ lies too close to its triplet to be sure of its spin.", "ωB97M-V": 13.79, "PBE0-D3(BJ)": 13.62, "r²SCAN-D4": 13.52, "B2GP-PLYP-D3(BJ)": 13.69, "CCSD(T)": 13.72}], "agreement": {"margin": 0.05, "all methods": {"on_each_member's_sign": {"agree": 3, "disagree": 0}, "on_each_pair's_order": {"agree": 3, "disagree": 0}}, "PBE0-D3(BJ) against ωB97M-V": {"on_each_member's_sign": {"agree": 3, "disagree": 0}, "on_each_pair's_order": {"agree": 3, "disagree": 0}, "mean_difference": -0.0833, "mean_absolute_difference_as_percent_of_the_mean_size": 0.8, "mean_absolute_difference_in_changes_between_members_as_percent_of_their_mean_size": 14.9}, "r²SCAN-D4 against ωB97M-V": {"on_each_member's_sign": {"agree": 3, "disagree": 0}, "on_each_pair's_order": {"agree": 3, "disagree": 0}, "mean_difference": -0.16, "mean_absolute_difference_as_percent_of_the_mean_size": 1.2, "mean_absolute_difference_in_changes_between_members_as_percent_of_their_mean_size": 17.9}, "B2GP-PLYP-D3(BJ) against ωB97M-V": {"on_each_member's_sign": {"agree": 3, "disagree": 0}, "on_each_pair's_order": {"agree": 3, "disagree": 0}, "mean_difference": -0.01, "mean_absolute_difference_as_percent_of_the_mean_size": 0.9, "mean_absolute_difference_in_changes_between_members_as_percent_of_their_mean_size": 20.1}, "CCSD(T) against ωB97M-V": {"on_each_member's_sign": {"agree": 3, "disagree": 0}, "on_each_pair's_order": {"agree": 3, "disagree": 0}, "mean_difference": -0.06, "mean_absolute_difference_as_percent_of_the_mean_size": 0.7, "mean_absolute_difference_in_changes_between_members_as_percent_of_their_mean_size": 14.2}}}, {"quantity": "the threshold at 0 K of dissociative attachment, with the electron on what remains, in eV", "methods_and_checks": ["A threshold is the least energy that an electron has to bring for the parts at rest, with no barrier or resonance calculated, and a negative one means that the step gives out energy. Single points in PySCF, in a triple-zeta basis with diffuse functions (quadruple zeta for CCSD(T)), on ωB97X-D3(BJ) structures, with a shared spin–orbit shift and, unless the value is vertical, zero-point energy. A member may never have been made. Each ion has the lowest form that any start reached. Other isomers weren't searched for, and may lie lower. Thresholds of attachment aren't checked against measurements."], "members": [{"member": "e⁻ + MoO2(NMe2) → MoO2⁻ + NMe2", "ωB97M-V": 1.73, "PBE0-D3(BJ)": 1.74, "r²SCAN-D4": 1.81, "B2GP-PLYP-D3(BJ)": 2.14, "CCSD(T)": 1.96}, {"member": "e⁻ + WO2(NMe2) → WO2⁻ + NMe2", "note": "In the reference determinant of CCSD(T), WO2⁻ is a mixture of spins (⟨S²⟩ is 1.09, against 0.75 for a pure doublet), which makes CCSD(T) and B2GP-PLYP-D3(BJ) less sure.", "ωB97M-V": 2.13, "PBE0-D3(BJ)": 2.21, "r²SCAN-D4": 2.16, "B2GP-PLYP-D3(BJ)": 2.48, "CCSD(T)": 2.23}, {"member": "e⁻ + ReO2(NMe2) → ReO2⁻ + NMe2", "ωB97M-V": 1.84, "PBE0-D3(BJ)": 1.96, "r²SCAN-D4": 2.06, "B2GP-PLYP-D3(BJ)": 2.29, "CCSD(T)": 2.07}], "agreement": {"margin": 0.05, "all methods": {"on_each_member's_sign": {"agree": 3, "disagree": 0}, "on_each_pair's_order": {"agree": 3, "disagree": 0}}, "PBE0-D3(BJ) against ωB97M-V": {"on_each_member's_sign": {"agree": 3, "disagree": 0}, "on_each_pair's_order": {"agree": 3, "disagree": 0}, "mean_difference": 0.07, "mean_absolute_difference_as_percent_of_the_mean_size": 3.7, "mean_absolute_difference_in_changes_between_members_as_percent_of_their_mean_size": 27.5}, "r²SCAN-D4 against ωB97M-V": {"on_each_member's_sign": {"agree": 3, "disagree": 0}, "on_each_pair's_order": {"agree": 3, "disagree": 0}, "mean_difference": 0.11, "mean_absolute_difference_as_percent_of_the_mean_size": 5.8, "mean_absolute_difference_in_changes_between_members_as_percent_of_their_mean_size": 47.5}, "B2GP-PLYP-D3(BJ) against ωB97M-V": {"on_each_member's_sign": {"agree": 3, "disagree": 0}, "on_each_pair's_order": {"agree": 3, "disagree": 0}, "mean_difference": 0.403, "mean_absolute_difference_as_percent_of_the_mean_size": 21.2, "mean_absolute_difference_in_changes_between_members_as_percent_of_their_mean_size": 25.0}, "CCSD(T) against ωB97M-V": {"on_each_member's_sign": {"agree": 3, "disagree": 0}, "on_each_pair's_order": {"agree": 3, "disagree": 0}, "mean_difference": 0.187, "mean_absolute_difference_as_percent_of_the_mean_size": 9.8, "mean_absolute_difference_in_changes_between_members_as_percent_of_their_mean_size": 32.5}}}]}